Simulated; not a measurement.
{"step": "Ir(acac)* + O* → Ir* + CH3C(O)2CHC(CH3)O*", "abbreviations": {"acac": "acetylacetonate, C5H7O2"}, "face": "Ir(111)", "about": "Part of a network of reactions for the thermal atomic layer deposition of Ir on itself. The slab was cut from the crystal at rev-vdW-DF2's lattice (a = 3.859 Å), and is 11.1 Å thick, with its lowest 67% of atoms held. In rev-vdW-DF2's tests of this slab with Cl, CO and an adatom, a finer k-mesh than the energies' moved an energy of adsorption by up to 0.02 eV (1.0%), a wider cell (where the site was the same) by 0.05 eV (2.3%), and more held layers by 0.06 eV (2.9%), where the percentages are of those energies' mean size.", "method": "Plane-wave PAW DFT in our DFT code. rev-vdW-DF2 made the structures and vibrations, from starts that learned potentials proposed, and r²SCAN+rVV10, optB88-vdW and RPBE are single points on those structures. optB88-vdW is close kin to rev-vdW-DF2, so their agreement shows little, and RPBE has no dispersion, so it binds large fragments too weakly. A star marks what is adsorbed. Each fragment is alone in its cell on a clean face, where a film that grows is crowded and rough. Energies are electronic, with no zero-point energy unless they say so. The slab is Ir96, with its lowest 64 atoms held, in a cell of 1.03 nm² by 30 Å, with a dipole correction. Its k-mesh is 2×2 shifted for structures and 3×3 shifted for energies, which are extrapolated from a Gaussian smearing of 0.2 eV. Each energy had a search for lower electronic states. rev-vdW-DF2's also tested for a magnet, and the other methods have spin only where it found one. Wavenumbers are with the slab held still, so by the reduced mass the stretch of a bond to one of its atoms is too low, by up to about half where that atom is much the lighter. Reactants and products are each at their lowest found, and apart, from runs that aren't among those timed here. Atoms count as bonded within 1.22 times the sum of their covalent radii plus 0.1 Å, and hollows of different stacking aren't told apart.", "search": "The learned potential PET-MAD began 64 scans, and refined the lowest. Another learned potential climbed from 32 copies of the lowest tops. DFT tried 3 of the lowest paths, and a lower one may exist. Moves between sites and conformers are taken to be faster than the step. One calculator jumped between all these structures, which is the likely cause of any warning on its trajectory's energy.", "known_errors": ["Against 15 barriers of small molecules on Ru, Rh, Ir and NiAl, derived from measurements (three are those of functionals that match molecular beams, one of them RPBE), the mean absolute error was 0.41 eV (46% of the mean size) in rev-vdW-DF2, 0.50 (55%) in r²SCAN+rVV10, 0.35 (39%) in optB88-vdW and 0.16 (18%) in RPBE. On average rev-vdW-DF2 put the 7 from the gas 0.56 eV (77%) too low, the 5 splittings on the surface 0.29 eV (31%) too low and the 3 recombinations 0.28 eV (22%) too high. In rev-vdW-DF2, 29 differences between them of over 0.2 eV (0.87 on average) were 58% off, and 86% had the right sign. So rev-vdW-DF2 missed our pass mark (0.2 eV and 25%, with differences under 50% off and 85% right in sign). RPBE met it. Trends between faces are barely tested. No measured case had a halogen, a precursor or a large ligand, or was on Mo or a silicide.", "In all 26 whole reactions that were checked against tabulated enthalpies (of metal halides, carbonyls and RuO₄), all four methods put the way from the gaseous precursor to the film too far uphill, by a mean 1.6 to 1.9 eV a molecule (47% to 57% of the mean size). Their spread doesn't show this error, and how it's shared among the steps is unknown.", "A random 162 steps were searched again on PET-MAD alone, about three times as hard and from another seed. In rev-vdW-DF2 its top was over 0.1 eV lower (about 14% of a typical barrier) in 24, and that much higher in 11. Only 10 of the lower ones were converged saddles that lead to the products, and those were at most 0.5 eV lower.", "As a test of the program alone, VASP made r²SCAN+rVV10 single points on the same structures for 1099 steps of smaller fragments without spin. Its barriers differed from our DFT code's by a mean 0.004 eV (0.6% of their mean size), and by at most 0.03."], "outcome": "The top is a saddle that was converged on DFT's forces, with a negative curvature along its mode. DFT relaxations from its two sides gave the structures before and after it. Those could stop at 0.05 eV/Å, so either may be a shelf and no true minimum. It's the highest point of a path of several stages, not all of which DFT followed.", "top_above_the_reactants_eV": {"rev-vdW-DF2": 1.66, "r²SCAN+rVV10": 1.87, "optB88-vdW": 1.53, "RPBE": 1.6, "range": "0.34 eV, 20% of their mean size (0.34 eV without RPBE)"}, "reaction_energy_eV": {"rev-vdW-DF2": 0.69, "r²SCAN+rVV10": 0.72, "optB88-vdW": 0.67, "RPBE": 0.78, "range": "0.11 eV, 15% of their mean size (0.05 eV without RPBE)", "signs": "agree"}, "rates": {"about": "By transition-state theory, at kT/h over the highest in free energy of the top and the two sides, with no tunnelling, diffusion or count of equivalent paths. Where two fragments meet, a constant is per site, and is to be multiplied by both coverages. The adsorbate's atoms vibrate harmonically on a rigid slab, with imaginary modes and those under 50 cm⁻¹ raised to that, which understates the entropy of what is loosely bound.", "°C": [200, 300, 400], "forward": {"rev-vdW-DF2_zero_point_change_to_the_top_eV": -0.01, "rev-vdW-DF2_prefactor_over_the_top_at_300_°C_per_s": "3.9e+13", "log10_rate_constant_per_s": {"rev-vdW-DF2": [-4.0, -0.9, 1.3], "r²SCAN+rVV10": [-6.3, -2.8, -0.3], "optB88-vdW": [-2.6, 0.3, 2.3], "RPBE": [-3.4, -0.4, 1.7], "range": [3.7, 3.1, 2.6], "range_without_RPBE": [3.7, 3.1, 2.6]}}, "backward": {"rev-vdW-DF2_zero_point_change_to_the_top_eV": -0.05, "rev-vdW-DF2_prefactor_over_the_top_at_300_°C_per_s": "1.1e+14", "log10_rate_constant_per_s": {"rev-vdW-DF2": [4.2, 6.0, 7.3], "r²SCAN+rVV10": [2.3, 4.4, 5.9], "optB88-vdW": [5.4, 7.0, 8.1], "RPBE": [5.7, 7.3, 8.3], "range": [3.4, 2.9, 2.4], "range_without_RPBE": [3.1, 2.6, 2.2]}}}, "in_rev-vdW-DF2": {"apart": {"Ir(acac)*": "Ir to 3 Ir; C to 1 Ir; O to 1 Ir", "O*": "O to 3 Ir", "Ir*": "Ir to 3 Ir", "CH3C(O)2CHC(CH3)O*": "O to 1 Ir (×3); C to 1 Ir"}, "along_the_path": {"before": {"eV_against_the_top_on_the_structures_mesh": -1.17, "parting_Ir1–O15_Å": 2.12, "forming_C10–O16_Å": 3.25, "bonded": "Ir to 3 Ir; C to 1 Ir; O to 3 Ir"}, "top": {"eV_against_the_top_on_the_structures_mesh": 0.0, "parting_Ir1–O15_Å": 2.12, "forming_C10–O16_Å": 2.46, "bonded": "Ir to 3 Ir; C to 1 Ir; O to 1 Ir"}, "after": {"eV_against_the_top_on_the_structures_mesh": -0.69, "parting_Ir1–O15_Å": 1.94, "forming_C10–O16_Å": 1.4, "bonded": "Ir to 3 Ir; C to 1 Ir; O to 1 Ir"}}, "at_the_top": {"bonds_to_the_slab_Å": {"Ir1–Ir(s)": [2.4, 2.54, 2.64], "C8–Ir(s)": [2.33], "O16–Ir(s)": [1.81]}, "own_bonds_Å": {"C2–C6": 1.5, "Ir1–O7": 2.13, "C6–O7": 1.27, "C6–C8": 1.48, "C8–C10": 1.5, "C10–C11": 1.5, "Ir1–O15": 2.12, "C10–O15": 1.27}, "bader_charge_e": -0.53, "bader_charges_e": {"Ir1": 0.44, "C2": 0.01, "C6": 0.77, "O7": -1.06, "C8": -0.11, "C10": 0.84, "C11": 0.04, "O15": -1.06, "O16": -0.7}, "work_function_eV": {"clean": 5.75, "with_it": 4.57}, "d_band_centre_of_the_bonded_atoms_when_clean_eV": -2.13, "largest_move_of_a_slab_atom_Å": 0.18, "wavenumbers_cm-1": "126i 46 59 70 74 109 135 153 160 183 187 213 215 228 235 307 377 454 496 553 611 653 693 806 872 953 970 985 991 1001 1129 1186 1291 1335 1340 1388 1396 1412 1423 1440 1477 2923 2925 2982 3012 3023 3045 3070", "structure_Å": "Ir1 0.00 0.00 1.96; C2 0.37 -4.15 3.33; H3 0.98 -4.91 2.83; H4 0.60 -4.17 4.41; H5 -0.70 -4.37 3.19; C6 0.70 -2.77 2.81; O7 -0.22 -1.90 2.90; C8 2.09 -2.47 2.45; H9 2.75 -3.28 2.77; C10 2.46 -1.20 3.15; C11 3.53 -1.28 4.20; H12 3.92 -0.28 4.42; H13 3.08 -1.69 5.12; H14 4.35 -1.94 3.89; O15 1.74 -0.16 3.16; O16 4.39 -0.49 1.81; Ir(s) 1.17 -0.49 -0.08; Ir(s) -0.22 1.90 0.15; Ir(s) -1.65 -0.49 0.09; Ir(s) 2.44 -2.83 0.17; Ir(s) 3.89 -0.47 0.07"}}, "run_times": ["a search for a fragment's poses with the learned potential PET-MAD (111 atoms): 475 s on 16 vCPUs (AMD EPYC).", "a search for a step's saddles with the learned potential PET-MAD (112 atoms): 4,487 s on 16 vCPUs (AMD EPYC).", "rev-vdW-DF2 search for a saddle and its ends in our DFT code, with the learned potential PET-MAD choosing the steps, 2 runs (112 atoms): 1,259 to 10,232 s each on 16 vCPUs (AMD EPYC, Intel Xeon).", "rev-vdW-DF2 relaxation of a slab in our DFT code (96 atoms): 58 s on 16 vCPUs (AMD EPYC).", "rev-vdW-DF2 single point on a slab in our DFT code, with a search for lower electronic states, 3 runs (96 to 112 atoms): 37 to 868 s each on 16 vCPUs (AMD EPYC).", "r²SCAN+rVV10 single point on a slab in our DFT code, with a search for lower electronic states, 2 runs (96 to 112 atoms): 276 to 456 s each on 16 vCPUs (AMD EPYC).", "optB88-vdW single point on a slab in our DFT code, with a search for lower electronic states, 2 runs (96 to 112 atoms): 70 to 116 s each on 16 vCPUs (AMD EPYC).", "RPBE single point on a slab in our DFT code, with a search for lower electronic states, 2 runs (96 to 112 atoms): 52 to 91 s each on 16 vCPUs (AMD EPYC).", "searches for saddles and their ends with a learned potential, and not DFT (112 atoms): 20 s on one shared H100.", "rev-vdW-DF2 relaxation of a held top in our DFT code, with the learned potential PET-MAD choosing the steps (112 atoms): 199 s on 16 vCPUs (AMD EPYC).", "rev-vdW-DF2 force constants of an adsorbate by finite differences in our DFT code, 3 runs (112 atoms): 1,128 to 1,215 s each on 16 vCPUs (AMD EPYC, Intel Xeon)."]}